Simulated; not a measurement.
{"formula": "CdSiAs2", "space_group": "I-42d", "property": "relaxed structure and ground state", "method": {"name": "revPBE", "program": "dft", "in_general": "The crystal is relaxed with density functional theory in a plane-wave PAW code, using revPBE, a GGA functional, with spin. DFT starts from a learned potential's guess (PET-MAD or PET-OMat) where that lies near the starting structure, and from the starting structure too where the guess goes far. A few collinear magnetic orders are tried wherever a moment survives, and the relaxation keeps the starting symmetry unless such an order lowers it. All this is at 0 K, for perfectly ordered crystals, without zero-point energy, spin–orbit coupling, a Hubbard U or long-range dispersion forces."}, "structure": {"cell": {"a": 6.021, "c": 11.146}, "sites": [["Cd", "4a", 0, 0, 0], ["Si", "4b", 0, 0, 0.5], ["As", "8d", 0.2908, 0.25, 0.125]], "relaxed_in": "revPBE", "starting_structure": "a calculated one from the Materials Project", "before_relaxation": {"space_group": "I-42d", "cell": {"a": 5.915, "c": 10.983}, "sites": [["Cd", "4a", 0, 0, 0], ["Si", "4b", 0, 0, 0.5], ["As", "8d", 0.2907, 0.25, 0.125]]}}, "values": {"volume_Å3_per_atom": 25.26, "density_g_per_cm3": 4.77, "formation_energy_eV_per_atom": -0.11, "band_gap_eV": 0.34, "least_direct_gap_eV": 0.34, "magnetic_order": "none"}, "notes_on_the_results": {"notes": ["Relaxed CdSiAs₂: space group I-42d, 8 atoms in the primitive cell, 25.26 Å³ per atom, 4.77 g/cm³", "Neighbours: Cd has 4 As at 2.70 Å [CdAs₄ tetrahedron, angles 105 to 118°]. Si has 4 As at 2.41 Å [SiAs₄ tetrahedron]. As has 2 Si at 2.41 Å (117° apart) and 2 Cd at 2.70 Å.", "Formation energy: −0.110 eV per atom, from hcp Cd (space group P6_3/mmc), Si (space group Fd-3m) and grey As (space group R-3m).", "Magnetism: no moments survive from a start with parallel spins.", "Band gap (revPBE): 0.34 eV, direct, at Γ."]}, "run_times": {"this_calculation": ["revPBE single point, 5 runs (8 atoms): from 6 s (75 k-points, light settings) to 12 s (75 k-points, spin-polarised) on 4 vCPUs, summing to 48 s.", "revPBE relaxation (8 atoms, 5×5×5 k-mesh, 5 steps): 13 s on 4 vCPUs (AMD EPYC).", "revPBE single point with band energies, 3 runs (8 atoms, 5×5×5 k-mesh): from 6 s (bands at 3 k-points) to 14 s (bands at 70 k-points) on 4 vCPUs, summing to 28 s.", "Together these used 5.9 vCPU-minutes."]}}